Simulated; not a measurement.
{"formula": "Ca3Ge4", "space_group": "P6_3/m", "property": "point defect", "of": {"defect": "interstitial H"}, "method": {"name": "r²SCAN supercell at one k-point, searched from several starting structures in PBEsol, corrected for its size, and set against HSE06's band edges", "program": "VASP 6.6.1, with our DFT code for the band edges and the permittivity, and pydefect 0.10.1 for the correction", "known_error": "Hydrogen's levels were 0.07 eV from measured ones on average in eight semiconductors; formation energies were 0.5 eV off for Schottky and Frenkel pairs, nearly all in halides, and a like calculation of neutral oxygen vacancies was 0.8 eV off."}, "notes": ["Charges from +1 to −1 were calculated, in a supercell of 126 atoms whose images lie 15.1 Å apart. There, at one mean-value k-point, away from Γ, VASP relaxed 13 defect structures with PBEsol, and then, with r²SCAN, the best at each charge that the defect held. A relaxation stops, often at its first step in the second functional, once it is predicted to gain under 4 meV more in the first or 8 meV in the second, and that gain is counted. One that runs out of steps may have up to 50 meV left. The size correction (after Kumagai and Oba) uses a static permittivity of 26 to 30 by axis, from our DFT code's perturbation theory with r²SCAN. That functional gives this crystal a direct gap of only 0.53 eV, so the permittivity is a rough one, from a coarse k-mesh that avoids the points of high symmetry.", "H₂ is taken as no richer than at 1000 K and 1 bar, and all else is at 0 K.", "Only its likeliest places were calculated, so a lower one may have been missed. Only the nearest neighbours are listed, so longer bonds may be left out."], "caution": "The crystal's structure or ground state is in some doubt; see the notes after the results.", "structure": {"cell": {"a": 8.711, "c": 15.166}, "sites": [["Ca", "2a", 0, 0, 0.25], ["Ca", "2b", 0, 0, 0], ["Ca", "2c", "1/3", "2/3", 0.25], ["Ca", "12i", 0.0914, 0.4252, 0.5997], ["Ge", "2d", "2/3", "1/3", 0.25], ["Ge", "4f", "1/3", "2/3", 0.0526], ["Ge", "6h", 0.3697, 0.0563, 0.25], ["Ge", "12i", 0.0897, 0.3462, 0.1049]], "relaxed_in": "r²SCAN", "starting_structure": "a calculated one from the Materials Project"}, "values": {"host_band_gap_eV": 0.7, "stable_charges": [1, -1], "further_charges_may_be_stable": true, "transition_levels": [{"charges": "+1/-1", "above_valence_band_eV": 0.43, "below_conduction_band_eV": 0.26}], "formation_energy_with_fermi_level_at_valence_band_top_eV": {"+1": 0.63, "0": 1.07, "-1": 1.5}, "formation_energy_with_fermi_level_in_mid_gap_eV": 0.98, "growth_for_these_energies": {"favours_the_defect": "most", "chemical_potentials_from_elements_at_0_K_eV": {"H": -0.71}, "in_equilibrium_with": ["H₂ gas at 1000 K and 1 bar"]}, "capture_of_a_carrier": {"charge_before": -1, "captures": "hole", "zero_phonon_line_eV": 0.42, "relaxation_energy_eV": 0.08, "mean_phonon_energy_meV": null, "huang_rhys_factor": null, "classical_barrier_to_nonradiative_capture_eV": null, "emission_peak_if_radiative_eV": 0.34, "emission_width_at_300_K_eV": 0.16}}, "ground_state": {"method": "r²SCAN", "program": "our DFT code", "energy_above_hull_meV_per_atom": 13, "magnetic_order": "none"}, "notes_on_the_results": {"notes": ["Aligned by the mean electrostatic potential, HSE06's valence-band top lies 0.10 eV below r²SCAN's, and its conduction-band bottom 0.12 eV above r²SCAN's, whose gap is 0.48 eV with the supercell's settings. Unless it is said below, a deep level stays put while those edges move, so its depth changes by that edge's shift.", "The level (+1/−1) takes more than one electron at once, but there the charge 0 lies 0.01 eV higher, so near that a negative U isn't shown.", "At a charge of +1, it has 1 Ge at 1.67 Å. At a charge of −1, it has 1 Ge at 1.72 Å.", "At a charge of −1 the defect can capture a hole from the valence-band top, which frees 0.42 eV. The atoms then move, by 1.6 amu^½ Å in mass-weighted distance, and give 0.08 eV to phonons, so the emission peaks at 0.34 eV. They relax too little within the cell for the phonons' energy to be told from noise, but by a classical estimate the band is 0.16 eV wide at half its height at 300 K. As it came, that energy is 20 meV, for a Huang–Rhys factor of 4.3, which is only for information. The two states' parabolas cross 0.34 eV up, which is the classical barrier to capture without light. Any error in HSE06's gap passes into these energies. This capture is at the level (0/−1), 0.42 eV above the valence-band top and 0.28 eV below the conduction-band bottom. That isn't among the levels above, since the state at a charge of 0 misses being stable by 0.01 eV where it comes nearest. In that state, with one unpaired electron and 35% of the atoms' spin on seven Ge, it has 1 Ge at 1.71 Å. With so little relaxation the barrier can't be told from noise either. In our tests in GaN, this method's emission peaks were 0.15 to 0.9 eV too low.", "The remaining notes are on the crystal's structure and ground state.", "Learned potentials relaxed some other structures of this formula and put them higher, and DFT didn't calculate them, so one may still be lower.", "In r²SCAN, a gap as narrow as this crystal's is often half the real one, or less."]}, "run_times": {"this_property": ["Our DFT code, r²SCAN single point (42 atoms, 18 k-points): 36 s on 4 vCPUs (Intel Xeon).", "Our DFT code, HSE06 single point with band energies (42 atoms, 2×2×2 k-mesh, bands at 3 k-points): 6.2 min on 32 vCPUs (Intel Xeon).", "Our DFT code, r²SCAN single point with band energies (42 atoms, 32 k-points, bands at 4 k-points): 17 s on 16 vCPUs (AMD EPYC).", "Our DFT code, r²SCAN DFPT permittivity and Born charges with their ground state (42 atoms, 18 k-points): 22 min on 16 vCPUs (AMD EPYC).", "Our DFT code, r²SCAN DFPT Γ-point phonons with their ground state (42 atoms, 18 k-points): 5.1 h on 16 vCPUs (AMD EPYC).", "pydefect, finite-size charge corrections, 14 runs: 2 to 4 s each on 4 vCPUs (AMD EPYC), summing to 43 s.", "Its runs, timed or not, include those on the perfect crystal, and any on an element, but not those behind its hull of competing phases."]}}